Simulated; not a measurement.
{"formula": "YCu2", "space_group": "Imma", "property": "surface energy and work function", "of": {"face": "(0 0 1)", "termination": "2 Cu, with Y at 0.89 Å beneath it as cut"}, "method": {"name": "r²SCAN on a slab", "program": "dft", "known_error": "In our r²SCAN tests, work functions were 0.2 eV too low on average and up to 0.7 (37 faces of 16 crystals), and five elements' mean surface energies within 21% of measurement; compounds' are untested."}, "notes": ["The surface stress is rough: in our test on one face of a metal, it went from 0.8 to 1.9 N/m with the mesh and the thickness.", "The cut breaks 27.4 Y–Cu (2.96 to 3.06 Å), 13.7 Cu–Cu (2.46 Å) and 6.9 Y–Y (3.68 Å) bonds per nm², for the two new faces together.", "The slab is bare and stoichiometric. A learned potential (PET-OMat) chose its cut and starting positions, from which r²SCAN relaxed it. A reconstruction may have been missed, and no other thickness was tried."], "caution": "The crystal's structure or ground state is in some doubt; see the notes after the results.", "structure": {"cell": {"a": 4.257, "b": 6.857, "c": 7.256}, "sites": [["Y", "4e", 0, 0.25, 0.0429], ["Cu", "8h", 0, 0.0522, 0.665]], "relaxed_in": "r²SCAN", "starting_structure": "a measured one from the Crystallography Open Database", "slab": {"atoms": 24, "thickness_A": 14.5, "surface_cell": {"a": 4.26, "b": 6.86, "gamma": 90.0}}}, "values": {"surface_energy_J_per_m2": 1.43, "work_function_eV": 3.95, "tensile_surface_stress_averaged_over_directions_N_per_m": 0.6, "outer_atoms_move_out_from_slab_middle_A": {"Cu": -0.13}}, "ground_state": {"method": "r²SCAN", "program": "dft", "energy_above_hull_meV_per_atom": 0, "magnetic_order": "none"}, "notes_on_the_results": {"notes": ["Another cut of this face gives 1.58 J/m².", "The remaining notes are on the crystal's structure and ground state.", "Learned potentials relaxed some other structures of this formula and put them higher, and DFT didn't calculate them, so one may still be lower."]}, "run_times": {"this_property": ["The learned potential PET-OMat, first guess at the structure, which DFT may not use (6 atoms): 11 s on 4 vCPUs (AMD EPYC).", "The learned potential PET-OMat, screening and relaxations of candidate slabs, 3 runs (at most 112 atoms): from 27 s (1 face) to 1.9 min (12 faces) on 16 vCPUs, summing to 2.8 min.", "r²SCAN relaxation in a fixed cell (18 atoms, 81 k-points, cell with vacuum, 4 steps): 71 s on 4 vCPUs (Intel Xeon 6975P-C).", "r²SCAN relaxation in a fixed cell, 3 runs (24 atoms, cell with vacuum, 4 steps): from 29 s (54 k-points) to 54 s (49 k-points) on 16 vCPUs (AMD EPYC), summing to 2.0 min.", "r²SCAN single point, 3 runs: from 41 s (6 atoms, 1,800 k-points) to 97 s (18 atoms, 169 k-points, cell with vacuum) on 4 vCPUs, summing to 3.6 min.", "r²SCAN single point, 4 runs: from 28 s (6 atoms, 1,872 k-points) to 40 s (24 atoms, 104 k-points, cell with vacuum) on 16 vCPUs (AMD EPYC), summing to 2.3 min.", "Together these used 2.2 vCPU-hours.", "These runs were for 4 cuts of its faces together."]}}